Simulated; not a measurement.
{"conductor": "Ag (fcc)", "boundary": "Σ83 (735)[11-2] symmetric tilt boundary", "disorientation_deg": 42.7, "series": ["The resistance of grain boundaries in Ag (fcc): symmetric tilt about [11-2]", "The resistance of the Σ83 (735)[11-2] symmetric tilt boundary in cubic conductors"], "method": "Landauer transmission at zero bias between two semi-infinite perfect crystals, from plane-wave PAW DFT in our DFT code, in r²SCAN, PBEsol and LAK (the meta-GGA of Lebeda, Aschebrock and Kümmel), all on one structure. The junction's potential comes from a slab of 110 atoms, with about 15 Å or more of each crystal, k-points that span 38 Å or more, a Gaussian smearing of 0.1 eV and no search for lower electronic states. Each crystal's potential comes from a bulk run of its own. The plane waves fade out smoothly around 420 eV in r²SCAN, 330 eV in PBEsol and 570 eV in LAK. The conductance per area, G, is averaged over the electrons' energies at 300 K, with the atoms at rest, and is summed over 1,476 inequivalent k-points in r²SCAN, which the program refined. With G₁ and G₂ the perfect crystals' ballistic conductances, the specific resistance is 1/G − (1/G₁ + 1/G₂)/2, a formula that takes the arriving electrons' directions to be randomised. 1 fΩ m² is 10⁻¹⁵ Ω m². In r²SCAN, PBEsol and LAK we left out the program's second self-consistent run, at 300 K and on refined k-points.", "structure_found_by": "The clean boundary is flat, ordered and at 0 K. 1,398 trials on interatomic potentials, ranked by the learned potential PET-MAD, proposed its forms. r²SCAN relaxed the best in a periodic bicrystal, whose boundaries are about 14 Å apart, and this is the lowest that ended soundly, or the simplest that ties with it. It was then set between two perfect crystals at r²SCAN's lattice, which were held at the offset of that bicrystal's grains, and r²SCAN relaxed the 20 Å between them again, in a slab with about 7 Å or more of each.", "tests": "On 15 ordered grain boundaries in 11 conductors, 25 Å of each crystal in the slab changed the resistance by at most 0.5%. Relaxing a region about 10 Å thicker around each of those boundaries changed its resistance by at most 2%. As a second code, SIESTA with TBtrans repeated 200 of our smaller ordered boundaries in PBEsol, on the same structures and by the same formula. Of those, 95 had a guest, and 183 were drawn at random. It gave no result on 2 more. Our DFT code's whole resistance differed from SIESTA's by a median 1.3%, and by at most 20%.", "lab_check": "This method missed its lab check. As a share of what measured polycrystals show for each boundary crossed, which is itself uncertain by up to twofold, the median resistance of clean coincidence boundaries was about 90% in Al, 20% in Cu and 20% in Ni. Against less certain measurements it was about 50% in Au and 80% in Mo. Aluminium's coherent twin resisted 9 times as much as in its one measurement, in each of two programs. Earlier studies by this method missed too, as real boundaries in bulk metals resisted more than the calculated ones.", "results": {"r²SCAN": {"specific_resistance_fOhm_m2": 0.219, "conductance_per_fOhm_m2": 0.7368, "perfect_crystal's_ballistic_conductance_per_fOhm_m2": 0.879, "percent_of_channels_reflected": 16.2, "program's_estimate_of_the_k_sum's_error_in_the_conductance_percent": 0.3}, "PBEsol": {"specific_resistance_fOhm_m2": 0.235, "conductance_per_fOhm_m2": 0.7258, "perfect_crystal's_ballistic_conductance_per_fOhm_m2": 0.875, "percent_of_channels_reflected": 17.1, "program's_estimate_of_the_k_sum's_error_in_the_conductance_percent": 0.4}, "LAK": {"specific_resistance_fOhm_m2": 0.209, "conductance_per_fOhm_m2": 0.7431, "perfect_crystal's_ballistic_conductance_per_fOhm_m2": 0.88, "percent_of_channels_reflected": 15.5, "program's_estimate_of_the_k_sum's_error_in_the_conductance_percent": 0.3}}, "range_across_methods_as_percent_of_their_mean": 12.0, "resistivity_that_one_such_boundary_across_a_line_every_10_nm_would_add_uOhm_cm": {"r²SCAN": 2.19, "PBEsol": 2.35, "LAK": 2.09}, "copper_calculated_likewise": {"boundary": "Σ83 (735)[11-2] symmetric tilt boundary", "specific_resistance_fOhm_m2": {"r²SCAN": 0.196, "PBEsol": 0.193, "LAK": 0.202}, "this_boundary's_over_that": {"r²SCAN": 1.1, "PBEsol": 1.2, "LAK": 1.0}}, "the_boundary": {"about": "In r²SCAN, for the clean boundary in the periodic bicrystal. A bond joins atoms within 3.5 Å. An atom is disturbed if its neighbours lie, as a root mean square, over a tenth of the shortest bond from their places in either grain.", "lattice_constants_A": [4.105, 4.105, 4.105], "energy_J_m2": 0.548, "excess_volume_A3_per_A2": 0.33, "repeat's_area_A2": 38.4, "the_boundary's_plane_is": "no mirror or glide plane", "disturbed_atoms_per_nm2": 31.3, "net_bonds_missing_per_nm2": 18.2, "shortest_distances_A": {"bicrystal": {"Ag–Ag": 2.68}, "bulk": {"Ag–Ag": 2.9}}}, "its_electrons": {"method": "r²SCAN", "percent_reflected_at_0.15_eV_below_the_Fermi_level_at_it_and_0.15_eV_above": [15, 16, 17], "least_and_most_Bader_charge_e": {"between_the_crystals": {"Ag": [-0.05, 0.02]}, "in_the_lower_crystal": {"Ag": 0.0}}}, "structure": {"repeat_in_the_plane_A": [[5.0276, 0.0, 0.0], [-0.8379, 7.634, 0.0]], "lower_crystal": {"fills_the_heights_below_A": 3.82, "vectors_A": [[5.0276, 0.0, 0.0], [-0.8379, 7.634, 0.0], [2.5138, -1.3796, 0.4506]], "atoms_A": [["Ag", 1.312, 6.635, 6.749]]}, "atoms_between_A": [["Ag", 2.152, 7.282, 4.043], ["Ag", -0.359, 5.905, 4.492], ["Ag", 2.153, 4.524, 4.94], ["Ag", 4.67, 3.144, 5.39], ["Ag", 2.156, 1.767, 5.845], ["Ag", 4.67, 0.387, 6.296], ["Ag", 1.321, 6.641, 6.747], ["Ag", 3.833, 5.262, 7.188], ["Ag", 1.317, 3.88, 7.654], ["Ag", 3.839, 2.507, 8.094], ["Ag", 1.318, 1.126, 8.543], ["Ag", 2.996, 7.373, 9.002], ["Ag", 0.489, 6.002, 9.436], ["Ag", 2.992, 4.624, 9.883], ["Ag", 0.491, 3.229, 10.384], ["Ag", 3.016, 1.854, 10.766], ["Ag", 0.469, 0.463, 11.246], ["Ag", 2.158, 6.724, 11.767], ["Ag", -0.373, 5.392, 12.081], ["Ag", 2.239, 3.977, 12.609], ["Ag", 4.694, 2.466, 13.123], ["Ag", 2.182, 1.262, 13.364], ["Ag", 2.887, 6.075, 14.532], ["Ag", 0.386, 4.682, 14.558], ["Ag", 0.351, 7.316, 15.295], ["Ag", 3.775, 1.115, 15.625], ["Ag", 1.242, 2.446, 15.977], ["Ag", 3.677, 3.848, 16.518], ["Ag", 1.236, 5.225, 17.092], ["Ag", 3.708, 6.59, 17.434], ["Ag", 2.067, 0.378, 17.907], ["Ag", 4.583, 1.746, 18.316], ["Ag", 2.056, 3.107, 18.788], ["Ag", -0.478, 4.489, 19.259], ["Ag", 2.053, 5.882, 19.726], ["Ag", -0.462, 7.261, 20.136], ["Ag", 2.895, 1.008, 20.595], ["Ag", 0.376, 2.38, 21.038], ["Ag", 2.882, 3.759, 21.507], ["Ag", 0.367, 5.141, 21.952], ["Ag", 2.887, 6.524, 22.407], ["Ag", 1.209, 0.267, 22.852], ["Ag", 3.723, 1.647, 23.301], ["Ag", 1.202, 3.023, 23.752]], "upper_crystal": {"fills_the_heights_above_A": 23.975, "vectors_A": [[-5.0276, 0.0, 0.0], [0.8379, -7.634, 0.0], [-2.5138, 1.3796, 0.4506]], "atoms_A": [["Ag", 2.877, 0.999, 20.596]]}}, "run_times": ["r²SCAN relaxation between two leads, in our DFT code (76 atoms): 124 s on 32 vCPUs (AMD EPYC).", "r²SCAN transmission in our DFT code (110 atoms): 5,633 s on 32 vCPUs (Intel Xeon).", "PBEsol transmission in our DFT code (110 atoms): 1,362 s on 32 vCPUs (AMD EPYC).", "LAK transmission in our DFT code (110 atoms): 4,520 s on 32 vCPUs (Intel Xeon)."]}